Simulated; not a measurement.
{"formula": "CsSO3F", "space_group": "P2_1/c", "property": "surface energy and band edges", "of": {"face": "(0 1 0)", "termination": "half a plane of O, with S at 0.76 Å, Cs at 0.90 Å, OF at 1.71 Å, OF at 2.31 Å, Cs at 3.12 Å, S at 3.26 Å and 4 O at 3.98 Å beneath it as cut"}, "method": {"name": "r²SCAN on a slab, with HSE06 for the band edges that are marked so", "program": "dft", "known_error": "In our tests on ten faces, ionisation energies were on average 0.4 eV off in HSE06 and 0.8 in r²SCAN, and up to 1.1 and 1.7 too low (MgO), and seven faces' affinities 0.3 and 0.4 eV off on average, and up to 0.9 and 1.2; the surface energy is untested."}, "notes": ["The band edges are the crystal's own, and leave out the face's states in the gap.", "The cut leaves half of one plane on each side, and a face that ends in a whole plane can have very different values.", "The cut breaks 17.6 Cs–O (3.13 to 3.35 Å) and 3.5 Cs–F (3.39 Å) bonds per nm², for the two new faces together.", "The slab is bare and stoichiometric. A learned potential (PET-OMat) chose its cut and starting positions, from which r²SCAN relaxed it, with its middle held. A reconstruction may have been missed.", "The remaining notes are on the crystal's structure and ground state.", "The gap in r²SCAN is typically 20 to 30% too narrow, by our tests."], "caution": "Some of these results are doubtful; see the notes after them.", "values": {"surface_energy_J_per_m2": 0.19, "ionisation_energy_eV": 7.61, "electron_affinity_eV": 1.33, "ionisation_energy_hse06_eV": 8.51, "electron_affinity_hse06_eV": 1.09, "gap_at_face_eV": 5.74, "filled_surface_states_above_valence_top_eV": 0.54, "tensile_surface_stress_averaged_over_directions_N_per_m": 0.2, "outer_atoms_move_out_from_slab_middle_A": {"O": {"least": -0.3, "greatest": 0.11}}}, "structure": {"cell": {"a": 7.935, "b": 7.89, "c": 8.14, "beta": 118.2}, "sites": [["Cs", "4e", 0.2358, 0.1096, 0.2419], ["S", "4e", 0.2383, 0.5915, 0.2326], ["O", "4e", 0.0967, 0.7127, 0.1144], ["O", "4e", 0.1855, 0.0094, 0.8492], ["O", "4e", 0.336, 0.4997, 0.149], ["F", "4e", 0.4064, 0.7123, 0.3817]], "relaxed_in": "r²SCAN", "starting_structure": "a calculated one from the Materials Project", "slab": {"atoms": 72, "thickness_A": 23.7, "surface_cell": {"a": 7.94, "b": 8.14, "gamma": 118.2}}}, "ground_state": {"method": "r²SCAN", "program": "dft", "energy_above_hull_meV_per_atom": 0, "magnetic_order": "none"}, "notes_on_the_results": {"notes": ["The gap is wider than any in our tests, so the band edges may be off by more than in those.", "Another cut of this face gives 0.15 J/m².", "The remaining notes are on the crystal's structure and ground state.", "The crystal's relaxation moved far from the starting structure."]}, "run_times": {"this_property": ["The learned potential PET-OMat, first guess at the structure, which DFT may not use (24 atoms): 10 s on 4 vCPUs (Intel Xeon).", "The learned potential PET-OMat, screening and relaxations of candidate slabs, 3 runs (at most 128 atoms): from 2.0 min (1 face) to 14 min (13 faces) on 16 vCPUs, summing to 20 min.", "r²SCAN relaxation in a fixed cell, 10 runs (cell with vacuum): from 34 s (48 atoms, 6 k-points, 10 steps) to 2.3 min (72 atoms, 9 k-points, 6 steps) on 16 vCPUs (Intel Xeon), summing to 11 min.", "r²SCAN single point, 12 runs (cell with vacuum): from 12 s (48 atoms, 9 k-points) to 44 s (72 atoms, 9 k-points) on 16 vCPUs, summing to 5.0 min.", "r²SCAN single point, 6 runs: from 21 s (24 atoms, 36 k-points) to 83 s (48 atoms, 4 k-points, cell with vacuum) on 4 vCPUs (Intel Xeon), summing to 5.0 min.", "r²SCAN single point with band energies, 5 runs (72 atoms, 9 k-points, cell with vacuum): from 46 s (bands at 16 k-points) to 4.2 min (bands at 20 k-points) on 16 vCPUs, summing to 9.8 min.", "r²SCAN single point with band energies (24 atoms, 20 k-points, bands at 1 k-point): 23 s on 4 vCPUs (Intel Xeon).", "HSE06 single point with band energies (24 atoms, 20 k-points, bands at 1 k-point): 24 s on 16 vCPUs (Intel Xeon).", "HSE06 single point, 5 runs (48 atoms, 4 k-points, cell with vacuum): 42 s to 2.7 min each on 16 vCPUs, summing to 9.1 min.", "Together these used 15 vCPU-hours.", "These runs were for 5 cuts of its faces together."]}}